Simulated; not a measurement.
{"formula": "Li3LaPo3", "space_group": "R-3", "property": "relaxed structure and formation energy", "method": {"name": "r²SCAN+rVV10", "program": "our DFT code", "known_error": "On compounds with a large volume per atom in our tests, it missed measured formation enthalpies by 0.06 eV per atom and volumes by 1.7% on average."}, "notes": ["A learned potential took the relaxation's first steps, and DFT finished it. No distortion of lower symmetry was looked for, except any that an order of spins or orbitals brings, so the crystal may be unstable against one.", "The values with spin–orbit coupling rest on a further run, with no atom moved. All the others leave it out. In our tests on six compounds, our DFT code and VASP differed by 0.01 eV per atom on average in the coupling's effect on the formation energy.", "The hull is built from a list of measured and predicted phases of these elements, in the same method. Most of those were relaxed by a learned potential and then loosely by DFT, which in a few left the potential's cell as it was.", "Without spin–orbit coupling, which lowers free atoms of Tl, Pb, Bi and Po, the cohesive energy is too high.", "The density takes Po's mass number as 209.", "Our list of phases has no other structure of this formula, so none was compared.", "Nearly all the compounds of Po from which the hull is built are copies of like elements' compounds, so a missing competing phase is likelier than usual.", "Polonium has no stable isotope, so this crystal is radioactive.", "Without spin–orbit coupling, the gap in r²SCAN+rVV10 of a compound of Pb, Bi or Po can be far wider than the real one, as it is in PbTe and Bi₂Te₃.", "With spin–orbit coupling a gap in r²SCAN+rVV10 is usually too narrow, so it needn't be nearer the real one than the gap without."], "values": {"formation_energy_eV_per_atom": -1.157, "energy_above_hull_meV_per_atom": 30, "cohesive_energy_eV_per_atom": 3.5, "band_gap_eV": 2.03, "gap_is_direct": false, "least_direct_gap_eV": 2.33, "density_g_per_cm3": 5.93, "volume_Å3_per_atom": 31.45, "magnetic_order": "none", "formation_energy_with_spin_orbit_eV_per_atom": -1.068, "band_gap_with_spin_orbit_eV": 1.37, "least_direct_gap_with_spin_orbit_eV": 1.78, "dimensions_of_bonding": 3, "is_polar": false, "nearest_neighbours_Å": {"Li–Po": 2.86, "La–Po": 3.29}, "neighbours": {"Li": "4 Po (1 at 2.86 and 3 at 2.89 Å) and 3 Li (1 at 3.35 and 2 at 3.37 Å)", "La": "6 Po at 3.29 Å [octahedron]", "Po": "4 Li (1 at 2.86 and 3 at 2.89 Å) and 2 La at 3.29 Å"}, "shortest_distances_of_other_pairs_Å": {"Li–La": 3.92}, "lowest_mixture_of_other_formulas": [{"formula": "Li2Po", "space_group": "Fm-3m", "share_of_atoms": 0.6, "formation_energy_eV_per_atom": -0.981, "structure_is_by_analogy": true}, {"formula": "LiLa5Po8", "space_group": "I-4", "share_of_atoms": 0.4, "formation_energy_eV_per_atom": -1.495, "structure_is_by_analogy": true}], "energy_above_that_mixture_meV_per_atom": 30}, "structure": {"cell": {"a": 8.175, "c": 22.822}, "sites": [["Li", "18f", 0.0044, 0.326, 0.1235], ["La", "6c", 0, 0, 0.3339], ["Po", "18f", 0.0022, 0.343, 0.917]], "relaxed_in": "r²SCAN+rVV10", "before_relaxation": {"source": "a guess, made by putting other elements into another crystal's structure, with its cell estimated from like compounds, by learned potentials and a fit to DFT's volumes", "space_group": "R-3", "cell": {"a": 8.22, "c": 22.858}, "sites": [["Li", "18f", 0.0057, 0.3164, 0.1218], ["La", "6c", 0, 0, 0.3339], ["Po", "18f", 0.0025, 0.3515, 0.9158]]}}, "notes_on_the_results": {"notes": ["The formation energy is relative to bcc Li, double hcp La and simple cubic Po.", "The relaxed crystal is itself among the listed phases, one built by analogy with a form of Li₃LaTe₃.", "No moments survive from a start with parallel spins.", "The band gap is indirect, from Γ to the zone-boundary point k = (0.5, 0, 0.5). The least direct gap lies at a point near k = (0.38, 0.02, 0.04). Here k is in the reciprocal axes of the conventional cell."]}, "run_times": {"relaxation_and_ground_state": ["The learned potential PET-MAD, first guess at the structure, which DFT may not use (14 atoms): 20 s on 4 vCPUs (AMD EPYC).", "Our DFT code, r²SCAN+rVV10 single point, 2 runs (14 atoms): 62 s (16 k-points) and 2.2 min (25 k-points, spin-polarised) on 4 vCPUs (Intel Xeon).", "Our DFT code, r²SCAN+rVV10 single point (14 atoms, 98 k-points): 19 s on 16 vCPUs (Intel Xeon).", "Our DFT code, r²SCAN+rVV10 relaxation (14 atoms, 25 k-points, 7 steps): 60 s on 16 vCPUs (Intel Xeon).", "Our DFT code, r²SCAN+rVV10 single point with band energies, 2 runs (14 atoms, 25 k-points): 21 s (bands at 40 k-points) and 22 s (bands at 44 k-points) on 16 vCPUs (Intel Xeon).", "Our DFT code, r²SCAN+rVV10 single point with band energies (14 atoms, 25 k-points, bands at 15 k-points): 46 s on 4 vCPUs (Intel Xeon).", "Our DFT code, r²SCAN+rVV10+SOC single point with band energies, 2 runs (14 atoms, 16 k-points): 81 s (bands at 10 k-points) and 19 min (with a search for the band edges over many further k-points) on 16 vCPUs (Intel Xeon).", "Together these used 6.2 vCPU-hours."]}}